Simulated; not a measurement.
{"formula": "LiCl", "space_group": "Fm-3m", "property": "a structure, formation energy and energy above competing phases from up to four learned potentials", "method": {"name": "a look by learned potentials, starting from the crystal as relaxed in r²SCAN", "program": "UPET 0.3.1; MACE 0.3.16; ASE 3.30", "run_in": "the learned potential PET-MAD", "as_run": ["Learned potentials relaxed the crystal again, with its symmetry kept, so the structure and all values here come from their relaxations and not from DFT's. They give no moments and no gap. This is PET-MAD's structure."], "in_general": "Up to four learned potentials, and not DFT, relax the crystal, its elements and its likeliest competing phases: PET-MAD 1.6 and PET-OMATPES, which learned r²SCAN, and PET-OMat and MACE-MPA-0, which learned PBE. The first that suits it gives the values. None has dispersion or tells magnetic orders apart. For nine in ten dense, nonmagnetic crystals, volume was within 1% of r²SCAN's, and energy above competing phases within 25 meV per atom. ASE relaxes each structure, and our own scripts compare their energies. A gas is taken as a solid, with a fixed correction to r²SCAN's gas in the potentials that learned that functional."}, "notes": ["potential | learned from | space group | volume (Å³ per atom) | formation energy (eV per atom) | height above the lowest mixture (meV per atom) | height above the formula's lowest other listed structure (meV per atom)", "Fixed settings of the potentials' relaxations of a crystal and its competing phases, unless a run says otherwise: BFGS moves the atoms and the cell together, in steps of up to 0.15 Å, until the forces are under 0.003 eV/Å or ten energies in a row lie within 0.04 meV per atom. It stops after 300 steps, or fewer in a cell of over 20 atoms, and has then settled only if its energy moved by under 2 meV per atom in the last fifth of those steps."], "structure": {"cell": {"a": 5.113}, "sites": [["Li", "4a", 0, 0, 0], ["Cl", "4b", 0.5, 0.5, 0.5]], "relaxed_in": "r²SCAN", "starting_structure": "a measured one from the Crystallography Open Database"}, "values": {"volume_in_a_learned_potential_at_its_own_relaxed_structure_in_Å³_per_atom": 16.78, "formation_energy_in_a_learned_potential_at_its_own_relaxed_structures_in_eV_per_atom": -2.078, "energy_above_competing_phases_in_a_learned_potential_at_its_own_relaxed_structures_in_meV_per_atom": -2024}, "notes_on_the_results": {"notes": ["Learned potentials relaxed the crystal again, with its symmetry kept, so the structure and all values here come from their relaxations and not from DFT's. They give no moments and no gap. This is PET-MAD's structure.", "Relaxed LiCl: space group Fm-3m, 2 atoms in the primitive cell, 16.78 Å³ per atom, 2.10 g/cm³", "{\"group\": \"Fm-3m\", \"cell\": {\"a\": 5.12}, \"sites\": [[\"Li\", \"4a\", 0, 0, 0], [\"Cl\", \"4b\", 0.5, 0.5, 0.5]]}", "Neighbours: Li has 6 Cl at 2.56 Å [LiCl₆ octahedron]. Cl has 6 Li at 2.56 Å. The shortest Li–Li distance is 3.62 Å.", "PET-MAD | r²SCAN | Fm-3m | 16.78 | −2.078 | −2024 | −2", "PET-OMATPES | r²SCAN | Fm-3m | 16.46 | −2.079 | −2025 | −2", "PET-OMat | PBE | Fm-3m | 17.00 | −1.820 | −1820 | 25", "MACE-MPA-0 | PBE | Fm-3m | 17.41 | −1.809 | −1809 | 20", "Each potential's energies are on its own scale. It relaxed the elements too, and the listed phases that were likeliest to compete: 2 other structures of this formula. In PET-MAD the energy above these competing phases is −2024 meV per atom, which is the height above the mixture. The crystal lies within 5 meV per atom of the lowest other listed structure in that potential, which counts as a tie.", "In each potential, the lowest mixture is 50% elemental Cl (based on a solid in space group Cmce) and 50% elemental Li (space group Im-3m), by atoms. In each potential, the formula's lowest other listed structure is LiCl (from the Materials Project, space group P6_3mc).", "Relaxing the crystal took 2 steps in PET-MAD, 2 steps in PET-OMATPES (from PET-MAD's result), 2 steps in PET-OMat and 2 steps in MACE-MPA-0."]}, "run_times": {"this_calculation": ["The learned potentials MACE-MPA-0, PET-MAD, PET-OMat and PET-OMATPES, relaxation in each, 7 runs: from 13 s (2 atoms) to 31 s (4 atoms) on 4 vCPUs (AMD EPYC), summing to 2.4 min."]}}